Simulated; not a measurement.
{"material": "amorphous Si₇₅Al₂₅ oxynitride with 71% N", "family": "silicate glasses and oxynitrides", "design": {"base": "Si", "second": "Al", "second_percent": 25, "third": null, "third_percent": 0, "fourth": null, "fourth_percent": 0, "nitrogen": 71}, "nominal_atomic_percent": {"Al": 10.49, "N": 41.22, "O": 16.83, "Si": 31.46}, "method": "One cell of this glass, which learned potentials quenched from the melt and DFT then relaxed. One cell's values scatter about the glass's. Springs kept the hot anions from pairing. So fast a quench leaves more disorder than a real glass has, and the composition may really crystallise or unmix. VASP then calculated the cells in r²SCAN+rVV10 at one k-point, without spin. A cell counts as relaxed if no force is over 0.15 eV/Å. A learned potential proposes how the ions follow a strain or a field, and directions in which it slides are pinned. That can leave one cell's modulus a fifth too high. The moduli are Voigt's averages, an upper bound. Neighbours are counted within 1.32 times the cation's usual distance to its three nearest anions, and their means are over the cations. The mean bond length averages each kind of bond's median. The formation energy is from the elements' crystals and molecules, whose runs had their own cutoff and k-meshes, with no correction. The electrons' responses are plain r²SCAN's. The spectrum is of independent electrons on a finer mesh, with the empty bands raised by HSE06's shift. Tauc's line is fitted where α is 30,000 to 200,000 per cm, and no gap is given where it ends well below the cells' lowest transitions. The index is at 633 nm, from ε∞ in a finite field, with that spectrum's dispersion.", "check_against_measurements": {"summary": "Against measurements on dense films and bulk glasses of oxides and oxynitrides, this method's mean error, and its root-mean-square error in a change, were: density 1% low and 5% (45 cases); Young's modulus 18% low and 21% (29 cases); index 1% high and 3% (34 cases); dielectric constant κ 3% low and 37% (76 cases); Tauc gap 13% low and 23% (31 cases, and 1 with no value). Over amorphous materials of all sorts, they were 1% high and 2% for 50 bond lengths, and 1% high and 13% for 53 coordination numbers. No formation energy or thermal conductivity was compared.", "properties": {"density": {"bar": "met", "least_change_taken_as_resolved": "12%"}, "Young's modulus": {"bar": "missed, with an error in a change of 21% (23% among films), against a bar of 11% and 64% for predicting no change", "least_change_taken_as_resolved": "26%"}, "refractive index": {"bar": "missed, with an error in a change of 4.1% among films, against a bar of 3.5% and 19% for predicting no change", "least_change_taken_as_resolved": "7%"}, "dielectric constant κ": {"bar": "missed, with an error in a change of 37% (45% among films), against a bar of 15% and 90% for predicting no change", "least_change_taken_as_resolved": "45%"}, "Tauc gap": {"bar": "missed, with an error in a change of 23%, against a bar of 9% and 39% for predicting no change", "least_change_taken_as_resolved": "26%"}, "mean bond length": {"bar": "missed, with an error in a change of 2.7% among films, against a bar of 2% and 22% for predicting no change", "least_change_taken_as_resolved": "4%"}, "mean coordination number": {"bar": "missed, with an error in a change of 13% (15% among films), against a bar of 10% and 69% for predicting no change", "least_change_taken_as_resolved": "17%"}}}, "atoms_in_the_cell": {"Al": 10, "N": 42, "O": 16, "Si": 32}, "density_g_per_cm3": 2.936, "youngs_modulus_gpa": 159.51, "mean_coordination": 4.0, "mean_bond_length_angstrom": 1.749, "formation_energy_ev_per_atom": -1.588, "static_dielectric_constant": 9.11, "refractive_index": 1.912, "tauc_gap_ev": 4.607, "bulk_modulus_gpa": 101.482, "shear_modulus_gpa": 64.421, "electronic_dielectric_constant": 3.563, "hse06_gap_between_levels_at_gamma_ev": 3.91, "failures": [], "structure_from_the_learned_potential": {"cubic_cell_side_angstrom": 10.461, "positions_angstrom": {"Al": [[3.876, 7.591, 3.412], [4.255, 3.374, 7.738], [8.679, 0.163, 2.806], [6.974, 1.998, 9.95], [9.589, 0.86, 8.466], [6.757, 7.611, 1.234], [9.529, 9.208, 0.492], [2.711, 5.041, 2.226], [2.838, 4.961, 5.376], [7.751, 5.509, 6.471]], "N": [[10.18, 4.04, 7.548], [6.835, 0.299, 2.927], [0.719, 2.31, 3.131], [2.946, 6.992, 1.842], [9.736, 5.033, 10.043], [6.109, 0.584, 0.213], [6.324, 4.55, 2.995], [9.236, 6.426, 5.918], [5.245, 8.263, 0.335], [3.968, 5.134, 7.167], [3.106, 9.153, 3.963], [8.143, 6.522, 3.52], [9.944, 0.332, 6.748], [1.004, 5.259, 1.693], [6.352, 9.494, 8.449], [3.268, 3.919, 3.774], [1.261, 5.68, 5.931], [6.313, 6.078, 5.545], [8.91, 9.463, 4.287], [0.497, 7.996, 0.491], [8.438, 2.209, 8.896], [6.495, 3.552, 0.299], [1.104, 9.519, 8.629], [4.568, 5.701, 9.882], [8.999, 3.762, 1.895], [8.098, 7.647, 9.693], [0.033, 7.209, 3.253], [9.806, 0.381, 1.411], [3.085, 1.131, 4.15], [1.813, 3.159, 5.745], [2.764, 7.27, 9.391], [0.342, 6.818, 8.28], [3.809, 6.43, 4.783], [4.059, 4.228, 1.461], [7.388, 0.776, 5.834], [0.928, 2.76, 0.453], [9.88, 4.263, 4.536], [3.937, 3.01, 9.5], [4.017, 9.988, 8.774], [1.935, 4.575, 9.06], [7.709, 3.621, 6.54], [2.319, 10.44, 6.636]], "O": [[8.317, 8.573, 1.816], [8.305, 8.783, 6.964], [5.75, 7.255, 2.864], [7.472, 5.876, 0.83], [1.891, 1.57, 8.81], [1.99, 0.41, 1.684], [8.582, 1.856, 3.737], [5.5, 2.263, 7.389], [4.749, 7.719, 7.155], [0.671, 8.374, 6.062], [8.907, 9.949, 9.36], [5.132, 2.143, 2.42], [4.347, 10.23, 1.921], [4.785, 10.062, 6.014], [7.833, 5.205, 8.408], [6.029, 2.482, 4.78]], "Si": [[9.605, 5.951, 4.291], [6.525, 6.085, 3.84], [6.695, 2.32, 6.308], [3.264, 5.712, 8.751], [0.269, 6.886, 6.551], [9.653, 3.075, 3.374], [0.473, 4.157, 5.975], [8.628, 10.037, 5.902], [0.798, 9.736, 6.88], [1.179, 7.928, 9.356], [2.193, 2.961, 9.697], [7.895, 8.845, 8.538], [2.502, 0.095, 8.361], [3.045, 10.455, 2.852], [4.845, 4.109, 0.028], [7.018, 1.3, 4.241], [4.771, 6.431, 6.143], [2.166, 2.556, 4.206], [8.586, 3.615, 7.965], [1.015, 6.983, 1.807], [3.919, 7.145, 0.252], [10.413, 4.194, 0.923], [4.778, 3.649, 2.857], [7.349, 4.331, 1.592], [5.635, 0.729, 1.846], [4.985, 9.306, 7.444], [8.332, 6.017, 9.808], [0.37, 5.148, 8.709], [8.964, 8.047, 3.343], [5.364, 9.722, 9.863], [3.317, 10.276, 5.269], [0.702, 1.401, 1.614]]}}, "structure_relaxed_by_dft": {"cubic_cell_side_angstrom": 10.441, "positions_angstrom": {"Al": [[3.898, 7.582, 3.385], [4.156, 3.344, 7.675], [8.668, 0.137, 2.787], [7.003, 1.987, 9.987], [9.563, 0.838, 8.443], [6.785, 7.609, 1.145], [9.54, 9.212, 0.501], [2.725, 5.051, 2.24], [2.835, 4.957, 5.365], [7.722, 5.497, 6.472]], "N": [[10.15, 4.034, 7.544], [6.837, 0.312, 2.907], [0.733, 2.305, 3.137], [2.948, 6.987, 1.825], [9.724, 5.035, 10.046], [6.107, 0.575, 0.218], [6.305, 4.541, 2.993], [9.211, 6.405, 5.919], [5.236, 8.255, 0.32], [3.945, 5.136, 7.141], [3.088, 9.124, 3.952], [8.135, 6.494, 3.519], [9.913, 0.334, 6.722], [1.018, 5.255, 1.715], [6.335, 9.483, 8.423], [3.271, 3.908, 3.775], [1.251, 5.67, 5.907], [6.305, 6.093, 5.538], [8.877, 9.433, 4.281], [0.501, 7.983, 0.493], [8.435, 2.194, 8.899], [6.495, 3.551, 0.305], [1.099, 9.512, 8.612], [4.576, 5.701, 9.851], [8.987, 3.744, 1.91], [8.013, 7.628, 9.722], [0.033, 7.189, 3.25], [9.802, 0.398, 1.405], [3.076, 1.124, 4.142], [1.832, 3.151, 5.759], [2.756, 7.26, 9.374], [0.332, 6.81, 8.27], [3.806, 6.412, 4.751], [4.054, 4.228, 1.457], [7.355, 0.771, 5.825], [0.943, 2.769, 0.463], [9.856, 4.239, 4.551], [3.935, 3.015, 9.472], [4.005, 9.982, 8.752], [1.934, 4.579, 9.039], [7.644, 3.609, 6.554], [2.315, 10.43, 6.617]], "O": [[8.318, 8.584, 1.82], [8.286, 8.752, 6.958], [5.747, 7.254, 2.843], [7.471, 5.858, 0.853], [1.896, 1.589, 8.785], [2.012, 0.426, 1.66], [8.599, 1.824, 3.751], [5.379, 2.237, 7.279], [4.715, 7.707, 7.138], [0.677, 8.357, 6.052], [8.894, 9.904, 9.348], [5.081, 2.119, 2.389], [4.348, 10.17, 1.929], [4.776, 10.032, 5.984], [7.826, 5.203, 8.399], [6.02, 2.481, 4.728]], "Si": [[9.599, 5.93, 4.298], [6.506, 6.083, 3.828], [6.637, 2.307, 6.282], [3.267, 5.712, 8.727], [0.262, 6.871, 6.542], [9.643, 3.056, 3.385], [0.475, 4.137, 5.982], [8.596, 10.01, 5.891], [0.794, 9.728, 6.857], [1.177, 7.918, 9.337], [2.199, 2.971, 9.683], [7.864, 8.816, 8.531], [2.493, 0.112, 8.34], [3.041, 10.425, 2.845], [4.845, 4.107, 0.023], [7.023, 1.296, 4.226], [4.756, 6.424, 6.122], [2.174, 2.555, 4.207], [8.558, 3.589, 7.953], [1.029, 6.98, 1.811], [3.92, 7.142, 0.243], [10.405, 4.195, 0.944], [4.772, 3.629, 2.848], [7.339, 4.316, 1.607], [5.621, 0.709, 1.844], [4.969, 9.293, 7.423], [8.316, 5.996, 9.805], [0.364, 5.137, 8.7], [8.942, 8.017, 3.341], [5.347, 9.712, 9.837], [3.306, 10.248, 5.251], [0.717, 1.413, 1.612]]}}, "run_times": ["melt and quench on the learned potential PET-MAD-S 1.6 (with VASP's single points, to correct its pressure), 6 runs (98 to 100 atoms): 3,131 to 7,920 s each on 4 vCPUs (AMD EPYC, Intel Xeon).", "r²SCAN+rVV10 relaxation in VASP, 6 runs (98 to 100 atoms): 216 to 509 s each on 16 vCPUs (AMD EPYC, Intel Xeon).", "r²SCAN response to a field in VASP, 4 runs (98 to 100 atoms): 552 to 661 s each on 16 vCPUs (AMD EPYC, Intel Xeon).", "r²SCAN+rVV10 force constants in VASP, 4 runs (98 to 100 atoms): 385 to 934 s each on 16 vCPUs (AMD EPYC, Intel Xeon).", "r²SCAN+rVV10 elastic constants in VASP, 6 runs (98 to 100 atoms): 554 to 1,428 s each on 16 vCPUs (AMD EPYC, Intel Xeon).", "HSE06 levels in VASP, 4 runs (98 to 100 atoms): 115 to 130 s each on 16 vCPUs (AMD EPYC, Intel Xeon).", "r²SCAN optical spectrum in VASP, 4 runs (98 to 100 atoms): 428 to 830 s each on 16 vCPUs (AMD EPYC, Intel Xeon)."]}